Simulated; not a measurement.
{"formula": "CdSiAsP", "space_group": "Cc", "property": "point defect", "of": {"defect": "C on As's site"}, "method": {"name": "HSE06 supercell at one k-point, with the atoms held where r²SCAN left them after a search in PBEsol, and corrected for its size", "program": "VASP 6.6.1, with our DFT code for the band gap and the permittivities, and pydefect 0.10.1 for the correction"}, "notes": ["Charges from +1 to −1 were calculated, in a supercell of 48 atoms whose images lie 10.6 Å apart. There, at one mean-value k-point, away from Γ, VASP relaxed ten defect structures with PBEsol, and then, with r²SCAN, the best at each charge that the defect held. A relaxation stops, often at its first step in the second functional, once it is predicted to gain under 4 meV more in the first or 8 meV in the second, and that gain is counted. One that runs out of steps may have up to 50 meV left. The size correction (after Kumagai and Oba) uses a static permittivity of 12.5 to 13.2 by axis.", "Only the nearest neighbours are listed, so longer bonds may be left out.", "A shallow level's depth isn't the hybrid's own, since the model takes its mass and permittivity from the study in r²SCAN.", "The remaining notes are on the crystal's structure and ground state.", "The gap in r²SCAN is typically 20 to 30% too narrow, by our tests."], "caution": "Some of these results are doubtful; see the notes after them.", "values": {"host_band_gap_eV": 1.82, "stable_charges": [0, -1], "transition_levels": [{"charges": "0/-1", "above_valence_band_eV": 0.02, "below_conduction_band_eV": 1.79, "kind": "shallow acceptor"}]}, "structure": {"cell": {"a": 8.217, "b": 8.213, "c": 6.694, "beta": 127.05}, "sites": [["Cd", "4a", 0, 0.1332, 0], ["Si", "4a", 0.0128, 0.38, 0.5], ["As", "4a", 0.1545, 0.1443, 0.7493], ["P", "4a", 0.1121, 0.3991, 0.251]], "relaxed_in": "r²SCAN", "starting_structure": "a calculated one from the Open Quantum Materials Database"}, "ground_state": {"method": "r²SCAN", "program": "our DFT code", "energy_above_hull_meV_per_atom": 3, "magnetic_order": "none"}, "notes_on_the_results": {"notes": ["VASP then ran HSE06 on two of the defect's structures and on the perfect cell, with the atoms held. Those are the states that were stable in r²SCAN or might become so, and the hybrid hasn't tested any other charge. The valence-band top is the perfect cell's highest level, moved by r²SCAN's step from its k-point to the true top, and the gap of 1.8 eV is HSE06's by our DFT code.", "As the Fermi level rises through the gap, the defect's charge goes from 0 to −1. (0/−1) is shallow: no deeper state of its hole was found, and a hydrogen-like model with a calculated band mass of 0.3 free-electron masses binds it by roughly 0.024 eV. No positive state was found to be stable in the gap.", "Counting from the valence-band top, the study from r²SCAN's energies, in the same gap, has (0/−1) shallow, about 0.024 eV from the valence-band top by a hydrogen-like model.", "At a charge of −1, it has 2 Si at 1.86 Å and 2 Cd at 2.33 Å, where As had 2 Si at 2.36 Å and 2 Cd at 2.65 Å.", "In HSE06 some of the charge is in a band at a charge of 0, so that state is left out.", "These further numbers aren't settled. A state at a charge of 0 isn't counted, since some of the charge is in a band. If it is counted, then by HSE06's own states, at 0 and −1, (0/−1) lies 0.08 eV inside the valence band. The energy of so spread a hole depends on the cell. At its one k-point, the perfect crystal's highest filled level lies 0.46 eV below the valence-band top, and the hole gains up to 0.12 eV by exchange with itself."], "on_the_method": {"known_error": "Only two deep acceptors' levels were checked, which were 0.06 and 0.13 eV deeper than measured."}}, "run_times": {"this_property": ["Our DFT code, r²SCAN single point (8 atoms, 60 k-points): 10 s on 4 vCPUs (AMD EPYC).", "Our DFT code, HSE06 single point with band energies (8 atoms, 80 k-points, bands at 4 k-points): 86 s on 16 vCPUs (AMD EPYC).", "Our DFT code, r²SCAN single point with band energies (8 atoms, 5×5×5 k-mesh, bands at 4 k-points): 13 s on 4 vCPUs (AMD EPYC).", "Our DFT code, r²SCAN DFPT Γ-point phonons, permittivity and Born charges with their ground state (8 atoms, 128 k-points, further k-points of its own for the field's response): 90 s on 16 vCPUs (AMD EPYC).", "pydefect, finite-size charge corrections, 10 runs: 2 s each on 4 vCPUs (AMD EPYC), summing to 20 s.", "Its runs, timed or not, include those on the perfect crystal, and the semilocal search for the defect's structures."]}}